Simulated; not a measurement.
{"title": "Selective deposition: binding and first reactions of Mo(CO)₆ [hexacarbonylmolybdenum] on wurtzite CoO(0001) with 5.7 bridging OH per nm² (a model of cobalt's native oxide)", "notation": "A star marks what is bound to the surface. CO is carbonyl.", "series": [{"series": "Selective deposition: Mo(CO)₆ [hexacarbonylmolybdenum] on each surface", "what_changes": "the surface"}, {"series": "Selective deposition: each precursor on wurtzite CoO(0001) with 5.7 bridging OH per nm² (a model of cobalt's native oxide)", "what_changes": "the precursor"}], "method": {"slab": "The slab was cut from the bulk crystal, with 3 bilayers, an OH across each pair of top Co, and H on half of its back's O, so that every Co is Co(II) with four bonds. The whole slab was relaxed, and its lowest bilayer then held. An anneal with a learned potential moved half of the OH to other pairs, which r²SCAN+rVV10 found lower. Its moments are opposed, in the lowest collinear order that a search found, and its lattice is kept hexagonal. For this record DFT relaxed all but the 40 held atoms of the slab's 120 (Co₄₈H₁₆O₅₆), in a periodic cell of 12.74 by 12.74 Å at 120° (1.40 nm²) that is 30 Å high.", "dft": "Plane-wave PAW DFT in our DFT code, with a cutoff of 540 eV (around which the plane waves fade out), the Γ point alone, Gaussian smearing of 0.01 eV and a dipole correction. Each gas is one molecule in a box, at the same cutoff. Structures were converged on r²SCAN+rVV10's own forces, to 0.03 eV/Å unless a doubt says otherwise, by our optimiser, in which a learned potential only chooses the next point. Each energy is then a single point with a search for lower electronic states, magnetic ones included. That search keeps the slab's magnetic order. The values in HSE06-D3(BJ), optB88-vdW and rev-vdW-DF2 are such single points on r²SCAN+rVV10's structures, and not those methods' own minima or saddles. ωB97M-V was run only where r²SCAN+rVV10 gives the slab a gap of over 1.2 eV in all the states concerned.", "search_for_poses": "Poses of the whole molecule were proposed by the learned potential PET-MAD-S 1.6.0, the learned potential PET-OMat-S 1.0.0 and another learned potential, from 320 starts and by brief heating. DFT relaxed 7 of the lowest. The bound state is the lowest that stayed whole, of those and of the reactions' own starts, and a lower one may exist.", "search_for_reactions": "The sorts of reaction were chosen by rule, from the molecule's groups and the face's sites. Each was searched with the potential PET-MAD (PET-MAD-S 1.6, learned from r²SCAN without spin), with D3(BJ) added, from many docked starts at a few sites of each kind and from the lowest poses, by climbing from half-made bonds and by driving them. A second search with a learned potential proposed further paths. DFT followed the likeliest paths of the likeliest sorts, going by their tops and by how firmly their products are held. A product is its own path's, and a lower one may lie at another site. A saddle has a negative curvature in DFT, and was followed down on both sides. No barrier was searched for between the gas, the bound state and a path's own start. A lower path, or another reaction altogether, may exist.", "warnings": "The optimiser's points go through the program's interface for dynamics, which can warn of a trajectory's energy whenever the search jumps to an unrelated structure. A real change of electronic state at a given structure shows against its single point, and is then listed as a doubt.", "states": "All of these are r²SCAN+rVV10's, unless a key names another method. An atom's number is its place in the cell, and a bonded neighbour is any atom within about 1.3 times the sum of the covalent radii, which at a saddle can be a mere contact. Energies count from the surface before the step, with any arriving gas far away. An imaginary wavenumber is from DFT's curvature along a direction that the optimiser's model gave, so its size is a lower limit. Atoms' moments are Hirshfeld's. A slab's gap and edges are those of the whole thin slab at its k-points, surface states and underside included, so they aren't the material's own. Where a molecule has no bound empty level, its LUMO is a state of its box. The dipole is the whole cell's, and is positive where its positive end is on top. Lists of vibrations hold the other atoms still, and so can give a smaller imaginary one. Positions are those of the molecule and the atoms that hold it, with the vacuum along +z."}, "known_errors": ["This method's transition states missed our check against measurements: r²SCAN+rVV10 put 18 of 19, mostly of small molecules on silicon and metals, lower against the gas than experiments do, and was off by 0.38 eV on average (76% of their mean size, or 3.7 decades in a rate at 250 °C), and rev-vdW-DF2 by 0.30 eV (59%). A second check judged r²SCAN+rVV10's mean errors by pass marks that we fixed beforehand. Its measurements are mostly of small molecules, and its desorptions mostly of weakly bound ones, near 200 K. The 55 free-energy barriers to desorption from metals were 22% off, mostly too high, which passes, but is no better than guessing one value for all (rev-vdW-DF2 was 30% off, mostly too low, and misses). Without Au and Ag r²SCAN+rVV10's error is 32%, which would miss. The 31 on bare oxides and graphite were 18% off, which passes (rev-vdW-DF2 was 29% off, and misses). The 20 prefactors of desorption were 1.5 decades off, mostly too high, which only just passes, but is no better than guessing one value for all. The 16 free-energy barriers to a first reaction on metals were 26% off, mostly too low, which misses (rev-vdW-DF2 was 26% off, mostly too low, and misses). The 14 free-energy barriers to a layer's decomposition on metals were 51% off, mostly too high, which misses, and is no better than guessing one value for all (rev-vdW-DF2 was 50% off, and misses). The worst was four times too high, in a perfect layer that left its fragments no free site, and 3 more layers gave no value. The 10 chances that a precursor reacts at a collision were 4.2 decades off, too high in 8, which misses, and is no better than guessing one value for all (rev-vdW-DF2 was 4.0 decades off, too high in 8, and misses). About half of those references are our estimates from the dose that saturates a face, whereas the calculation is for its best site. The 12 chances that H₂ or CH₄ reacts at a collision with a metal were 1.6 decades off, too high in 12, which passes (rev-vdW-DF2 was 1.0 decades off, too high in 10, and passes). The 43 full layers' densities were 27% off, which misses. On metals the outcome was right for 42 of 43 molecules that react on heating, and 18 of 27 that leave whole, which misses. Another 5 of its slowest cases hadn't ended. No rate was checked for a precursor of Mo, Ru or Hf, on a native oxide, or for any precursor on a layer.", "In r²SCAN+rVV10, 39 bound states moved by 0.02 eV on average (1% of the binding), and by 0.2 eV at most. The tops of 34 fastest reactions moved by 0.11 eV (11% of the barrier): four were lower by 0.1 to 0.5 eV, and three were higher, the worst by 0.8 and 1.2 eV. Once a slower reaction's top fell by 0.5 eV, which made it the fastest. Both searches share their potentials and their rules for sites, so they can miss the same path.", "Four cases with cobalt's spin, three of them on its oxide, were repeated in VASP as r²SCAN+rVV10 single points. Of their 14 energies, 12 agree within 0.03 eV (by 1% of their mean size, on average). The other two are 0.4 and 1.1 eV higher in VASP (32% and 24%), which kept another spin in the first, and probably another electronic state in the second. Two repeats on the metal didn't finish.", "Outside the rates, energies are electronic ones, extrapolated to no smearing, with no zero-point, thermal or entropy terms and no spin–orbit coupling. They hold for this slab and coverage, and the slab's size wasn't varied for this case.", "The face is one ideal slab, without steps, defects or impurities other than any that its description names, and it carries one such molecule in each cell.", "These are calculated steps on ideal slabs, and no forecast of whether or where a film grows, even where the methods agree. A rule that we built on such steps called 22 of 50 published cases of selective deposition rightly (44%), where always saying “no selectivity” gets 25.", "On the cobalt oxide, rev-vdW-DF2 and optB88-vdW nearly close the slab's gap (to 0.1 and 0.2 eV, against 0.9 in r²SCAN+rVV10 and 2.6 in HSE06-D3(BJ)), so their values there deserve less trust. For two layers' loss by heat they put the products 0.4 to 1.1 eV (18 to 36%) below r²SCAN+rVV10's, where HSE06-D3(BJ) put them 0.3 eV above."], "doubts": ["A real native oxide is disordered, has the metal beneath it, and is closer to Co(OH)₂ and rock-salt CoO, whose Co has six bonds. Wurtzite stands in for those because a rock-salt slab had several orbital states within about 0.1 eV, between which repeated runs differed. No Hubbard U is applied to Co."], "binding": {"value": {"quantity": "adsorption energy, which is negative where it binds. With its sign turned it's the barrier to desorption, if none lies in the way of adsorption", "eV": {"r²SCAN+rVV10": -0.63, "HSE06-D3(BJ)": -0.67, "optB88-vdW": -0.61, "rev-vdW-DF2": -0.37}, "agreement": "The slab's 4 methods with dispersion agree on the sign, and span 0.30 eV, or 48% of r²SCAN+rVV10's value."}, "relaxed_poses_above_the_lowest_in_r²SCAN+rVV10_eV": "0.00, 0.00, 0.00, 0.01, 0.46, 0.46, 0.96. These are the relaxations' own energies, before any search for a lower magnetic state.", "held_by": "no bond or hydrogen bond, going by distances", "shortest_distances_Å": {"its O to the face's Co": 2.94}, "states": {"the surface alone": {"bonded_neighbours_Å": {"Co82": "O66 1.94, O78 1.95, O67 1.95, O107 1.99", "Co93": "O77 1.97, O78 1.98, O113 1.99, O73 2.00"}, "bader_charges_e": {"Co82": 1.26, "Co93": 1.28}, "moments_muB": {"cell": 0.0, "Co88": 2.56, "Co85": -2.56, "Co86": 2.56, "Co87": -2.56}, "gap_eV": {"r²SCAN+rVV10": 0.94, "HSE06-D3(BJ)": 2.61}, "band_edges_from_the_vacuum_eV": {"r²SCAN+rVV10": {"highest_filled": -4.19, "lowest_empty": -3.25}, "HSE06-D3(BJ)": {"highest_filled": -5.26, "lowest_empty": -2.65}}, "dipole_e_Å": -0.71}, "the free molecule": {"bonded_neighbours_Å": {"Mo121": "C130 2.05, C122 2.05, C128 2.05, C126 2.05, C124 2.05, C132 2.05", "O129": "C128 1.14"}, "bader_charges_e": {"Mo121": 1.45, "O129": -1.18}, "homo_lumo_gap_eV": {"r²SCAN+rVV10": 3.91, "HSE06-D3(BJ)": 4.64}}, "the bound molecule": {"bonded_neighbours_Å": {"Co82": "O66 1.94, O67 1.95, O78 1.96, O107 2.00", "Co93": "O77 1.97, O78 1.98, O113 2.00, O73 2.00", "Mo121": "C128 2.05, C132 2.05, C130 2.05, C122 2.06, C126 2.06, C124 2.06", "O129": "C128 1.15"}, "bader_charges_e": {"Co82": 1.29, "Co93": 1.3, "Mo121": 1.46, "O129": -1.22, "sum over the atoms from the gas": -0.06}, "moments_muB": {"cell": 0.0, "Co88": 2.56, "Co93": 2.56, "Co86": 2.56, "Co85": -2.55}, "gap_eV": {"r²SCAN+rVV10": 0.95, "HSE06-D3(BJ)": 2.64}, "dipole_e_Å": -0.67}}, "vibrations": {"method": "r²SCAN+rVV10, harmonic, with imaginary wavenumbers written as negative", "moving_atoms": "C6MoO6", "zero_point_energy_less_the_reactants_eV": 0.01, "wavenumbers_per_cm": [2156, 2067, 2062, 2036, 2029, 2005, 619, 616, 615, 526, 525, 524, 484, 483, 482, 424, 413, 405, 391, 388, 385, 340, 340, 337, 112, 101, 87, 85, 82, 78, 67, 61, 58, 46, 34, 25, 25, 17, 13]}, "positions_Å": "O66 -0.16 3.85 12.06; O67 -1.75 6.62 12.05; O73 -4.68 0.66 12.03; O77 -1.65 1.08 12.40; O78 -3.25 3.84 12.39; Co82 -1.64 4.85 12.85; Co93 -3.37 1.92 12.86; O107 -0.64 5.89 14.24; O113 -4.79 1.95 14.27; Mo121 -0.95 1.18 17.49; C122 -1.48 2.63 18.86; O123 -1.76 3.43 19.62; C124 -2.83 0.35 17.60; O125 -3.87 -0.11 17.65; C126 -0.34 -0.01 19.05; O127 -0.01 -0.67 19.92; C128 -1.62 2.41 16.00; O129 -2.05 3.11 15.20; C130 0.94 1.98 17.33; O131 1.99 2.41 17.23; C132 -0.38 -0.29 16.19; O133 -0.04 -1.15 15.51"}, "reactions": [{"sort": "loss of its CO to the gas", "equation": "Mo(CO)₆ → Mo(CO)₅* + CO", "reacting_bonds": {"where_the_path's_search_began": "at an OH bonded to two Co", "bonds_to_form": ["Mo121–O111"], "bonds_to_break": ["Mo121–C122"]}, "outcome": "One saddle was found on the path. DFT relaxed another start at this site to a minimum with the by-product still adsorbed, and that gives the products on the surface. No way to it was joined.", "values": [{"quantity": "barrier, from the bound molecule to the highest saddle", "eV": {"r²SCAN+rVV10": 0.86, "HSE06-D3(BJ)": 1.42, "optB88-vdW": 0.78, "rev-vdW-DF2": 0.77}, "agreement": "The slab's 4 methods with dispersion span 0.65 eV, or 76% of r²SCAN+rVV10's value."}, {"quantity": "energy of the highest saddle, from the reactants apart", "eV": {"r²SCAN+rVV10": 0.22, "HSE06-D3(BJ)": 0.75, "rev-vdW-DF2": 0.39}}, {"quantity": "reaction energy with all the products on the surface, from the reactants apart", "eV": {"r²SCAN+rVV10": -0.85, "HSE06-D3(BJ)": -0.39, "optB88-vdW": -0.97, "rev-vdW-DF2": -0.74}, "agreement": "The slab's 4 methods with dispersion agree on the sign, and span 0.58 eV, or 68% of r²SCAN+rVV10's value."}, {"quantity": "reaction energy with the by-product in the gas, from the reactants apart"}, {"quantity": "desorption energy of the by-product, which includes the surface's relaxation afterwards, with no barrier searched for"}], "states": [{"state": "the path's start", "is": "a minimum", "energy_eV": -0.62, "lengths_Å": {"Mo121–O111": 4.22, "Mo121–C122": 2.05}, "bonded_neighbours_Å": {"O111": "H112 0.96, Co85 1.99, Co84 2.01", "Mo121": "C132 2.05, C126 2.05, C122 2.05, C128 2.05, C124 2.06, C130 2.06", "C122": "O123 1.15, Mo121 2.05"}, "bader_charges_e": {"O111": -1.23, "Mo121": 1.46, "C122": 0.92, "sum over the atoms from the gas": -0.06}, "moments_muB": {"cell": 0.0, "Co85": -2.56, "Co87": -2.56, "Co93": 2.56, "Co95": 2.56}, "gap_eV": {"r²SCAN+rVV10": 0.95, "HSE06-D3(BJ)": 2.64}, "dipole_e_Å": -0.7}, {"state": "the saddle", "is": "a saddle", "energy_eV": 0.22, "lengths_Å": {"Mo121–O111": 2.7, "Mo121–C122": 2.5}, "angles_deg": {"C122–Mo121–O111": 64}, "imaginary_wavenumber_per_cm": 67, "bonded_neighbours_Å": {"O111": "H112 0.97, Co85 1.97", "Mo121": "C132 1.95, C130 2.01, C126 2.05, C128 2.06, C124 2.10, C122 2.50", "C122": "O123 1.17, Co84 1.97, Mo121 2.50"}, "bader_charges_e": {"O111": -1.22, "Mo121": 1.48, "C122": 0.83}, "moments_muB": {"cell": 0.0, "Co94": -2.56, "Co93": 2.56, "Co96": -2.56, "Co87": -2.56}, "gap_eV": {"r²SCAN+rVV10": 0.4, "HSE06-D3(BJ)": 1.78}, "dipole_e_Å": -1.09, "other_bonds_since_the_reactants": "Co84–C122 formed"}, {"state": "the path's end", "is": "a minimum", "energy_eV": -0.12, "lengths_Å": {"Mo121–O111": 2.42, "Mo121–C122": 3.57}, "bonded_neighbours_Å": {"O111": "H112 0.97, Co85 2.08, Co84 2.14, Mo121 2.42", "Mo121": "C132 1.95, C130 2.02, C128 2.05, C126 2.05, C124 2.06, O111 2.42", "C122": "O123 1.14, Co84 1.92"}, "bader_charges_e": {"O111": -1.24, "Mo121": 1.45, "C122": 0.96}, "moments_muB": {"cell": 0.0, "Co93": 2.57, "Co94": -2.56, "Co96": -2.56, "Co87": -2.56}, "gap_eV": {"r²SCAN+rVV10": 0.42, "HSE06-D3(BJ)": 2.39}, "dipole_e_Å": -1.35, "other_bonds_since_the_reactants": "Co84–C122 formed"}, {"state": "the surface after the step", "is": "a minimum", "lengths_Å": {"Mo121–O111": 2.31}, "bonded_neighbours_Å": {"O111": "H112 0.97, Co85 2.05, Co84 2.09, Mo121 2.31", "Mo121": "C132 1.96, C130 2.03, C128 2.04, C126 2.05, C124 2.05, O111 2.31"}, "bader_charges_e": {"O111": -1.26, "Mo121": 1.48}, "moments_muB": {"cell": 0.0, "Co95": 2.57, "Co96": -2.56, "Co94": -2.56, "Co93": 2.56}, "gap_eV": {"r²SCAN+rVV10": 0.87, "HSE06-D3(BJ)": 2.55}, "band_edges_from_the_vacuum_eV": {"r²SCAN+rVV10": {"highest_filled": -4.92, "lowest_empty": -4.05}, "HSE06-D3(BJ)": {"highest_filled": -5.98, "lowest_empty": -3.44}}, "dipole_e_Å": -1.29}, {"state": "the leaving gas", "is": "a molecule of CO", "bonded_neighbours_Å": {"C122": "O123 1.13"}, "bader_charges_e": {"C122": 1.21}, "homo_lumo_gap_eV": {"r²SCAN+rVV10": 7.82, "HSE06-D3(BJ)": 9.19}}, {"state": "the products together on the surface", "bonded_neighbours_Å": {"O111": "H112 1.01, Co85 2.02, Co84 2.04, Mo121 2.30", "Mo121": "C132 1.96, C130 2.03, C128 2.03, C124 2.06, C126 2.07, O111 2.30", "C122": "O123 1.14, Co83 1.86"}, "bader_charges_e": {"O111": -1.3, "Mo121": 1.48}, "moments_muB": {"cell": 0.0, "Co95": 2.57, "Co93": 2.57, "Co96": -2.56, "Co86": 2.55}, "gap_eV": {"r²SCAN+rVV10": 0.79, "HSE06-D3(BJ)": 2.59}, "dipole_e_Å": -1.48}], "vibrations_at_its_top": {"method": "r²SCAN+rVV10, harmonic, with imaginary wavenumbers written as negative", "moving_atoms": "C6H2MoO7", "zero_point_energy_less_the_reactants_eV": -0.02, "wavenumbers_per_cm": [3723, 3672, 2111, 2048, 2014, 1993, 1984, 1837, 787, 778, 636, 607, 594, 593, 554, 546, 532, 531, 491, 470, 444, 430, 417, 399, 396, 377, 365, 351, 338, 324, 229, 209, 182, 152, 124, 119, 103, 92, 89, 80, 73, 66, 58, 54, 43, 37, 20, -55]}, "positions_Å": {"the saddle": "Co84 1.49 -0.75 13.06; Co85 3.21 1.66 12.80; O111 2.75 0.60 14.40; H112 3.51 0.18 14.82; Mo121 0.99 0.14 16.39; C122 1.28 -1.72 14.76; O123 1.22 -2.87 14.96; C124 2.25 1.77 16.78; O125 2.85 2.66 17.17; C126 2.40 -1.08 17.24; O127 3.15 -1.77 17.75; C128 -0.56 1.35 15.75; O129 -1.53 1.95 15.60; C130 -0.46 -1.24 16.58; O131 -1.31 -1.96 16.83; C132 0.36 0.51 18.21; O133 -0.01 0.70 19.28", "the surface after the step": "Co84 1.54 -0.70 12.83; Co85 3.18 1.66 12.85; O111 2.68 0.28 14.28; H112 3.41 -0.32 14.51; Mo121 1.47 -0.10 16.22; C124 1.98 1.72 17.03; O125 2.26 2.70 17.56; C126 3.17 -0.86 17.08; O127 4.06 -1.31 17.64; C128 -0.34 0.69 15.70; O129 -1.40 1.13 15.65; C130 1.13 -2.01 15.61; O131 1.03 -3.13 15.38; C132 0.54 -0.52 17.89; O133 -0.02 -0.78 18.87"}}], "rates": {"about": "Rates are by transition-state theory, from each named method's energies on r²SCAN+rVV10's structures, with a value for each temperature. The spread is the range of the methods' logarithms. rev-vdW-DF2 and optB88-vdW are close kin, so their agreement shows little. Gases are ideal, with their translation, rigid rotation, symmetry number and spin. Calculated vibrations are r²SCAN+rVV10's harmonic ones, of the whole molecule and of the surface's light atoms that it engages. A small imaginary one counts as real, and any under 50 cm⁻¹ is raised to that. Every site is taken to cover 0.2 nm², to match the calculated one, to ignore its neighbours and to trap each molecule that strikes it while it's empty. Desorption follows from that by detailed balance. “At once” marks a constant over kT/h, about 10¹³ s⁻¹, where this theory fails and no spread is given. A reaction's rate is how fast an unreacted site is converted for good, if that were its only reaction. A product can fall back until its by-product leaves, or until a further step uses it up, which is assumed to take a second. Only the time that a site spends unreacted is counted, so a rate can exceed that step's. The rate includes the wait for a molecule, so it can't exceed the collisions, and methods that all reach that limit may still differ on the barrier. Tunnelling, other conformers and a weakly bound molecule's free gliding are left out, so the spread isn't the whole error. These are single steps on an ideal face, and not rates of growth.", "celsius": [150, 250, 350, 450], "gas_pressure_Pa": 10, "log10_collisions_with_a_site_per_second": [4.2, 4.2, 4.1, 4.1], "the_whole_molecule": {"vibrations": "calculated", "entropy_of_adsorption_J_per_mol_K_at_250_C_and_1_bar": -168, "desorption": {"log10_prefactor_per_second_at_250_C": 16.7, "log10_rate_constant_per_second": {"r²SCAN+rVV10": [10.4, 11.6, 12.4, 13.0], "rev-vdW-DF2": ["at once", "at once", "at once", "at once"], "optB88-vdW": [10.7, 11.9, 12.7, 13.2], "HSE06-D3(BJ)": [10.0, 11.3, 12.2, 12.8]}}, "log10_share_of_sites_taken_if_it_did_not_react": {"r²SCAN+rVV10": [-6.2, -7.5, -8.3, -8.9], "rev-vdW-DF2": [-9.3, -10.0, -10.4, -10.7], "optB88-vdW": [-6.5, -7.7, -8.5, -9.1], "HSE06-D3(BJ)": [-5.8, -7.2, -8.1, -8.7], "spread": [3.5, 2.8, 2.3, 2.0]}}, "reactions": [{"equation": "Mo(CO)₆ → Mo(CO)₅* + CO", "vibrations": "calculated", "over_its_transition_state_from_the_bound_molecule": {"log10_prefactor_per_second_at_250_C": 11.8, "log10_rate_constant_per_second": {"r²SCAN+rVV10": [2.0, 3.9, 5.1, 6.1], "rev-vdW-DF2": [3.1, 4.7, 5.9, 6.7], "optB88-vdW": [2.9, 4.6, 5.7, 6.6], "HSE06-D3(BJ)": [-4.7, -1.6, 0.6, 2.1], "spread": [7.8, 6.3, 5.3, 4.6]}}, "log10_reverse_rate_constant_per_second": {"r²SCAN+rVV10": [0.5, 3.0, 4.6, 5.8], "rev-vdW-DF2": [-0.2, 2.4, 4.1, 5.4], "optB88-vdW": [-0.3, 2.3, 4.0, 5.3], "HSE06-D3(BJ)": [-0.3, 2.3, 4.0, 5.3], "spread": [0.8, 0.7, 0.6, 0.5]}, "desorption_of_its_by_product": {"log10_prefactor_per_second_at_250_C": 16.7, "log10_rate_constant_per_second": {"rev-vdW-DF2": [3.2, 5.8, 7.5, 8.8], "optB88-vdW": [3.2, 5.8, 7.5, 8.8], "HSE06-D3(BJ)": [11.4, 12.4, "at once", "at once"]}}, "log10_chance_that_a_colliding_molecule_reacts_before_it_leaves": {"r²SCAN+rVV10": [-8.4, -7.8, -7.3, -6.9], "rev-vdW-DF2": [-10.5, -9.4, -8.7, -8.1], "optB88-vdW": [-7.9, -7.3, -6.9, -6.6], "HSE06-D3(BJ)": [-14.8, -12.9, -11.6, -10.6], "spread": [6.9, 5.6, 4.7, 4.0]}, "log10_rate_per_site_per_second": {"r²SCAN+rVV10": [-4.2, -3.6, -3.2, -2.8], "rev-vdW-DF2": [-6.3, -5.3, -4.6, -4.0], "optB88-vdW": [-3.7, -3.2, -2.8, -2.5], "HSE06-D3(BJ)": [-10.6, -8.7, -7.5, -6.5], "spread": [6.9, 4.7, 4.0]}}]}, "run_times": ["placing of the adsorbate's starts, by geometry alone: 6 s on 4 vCPUs (AMD EPYC).", "relaxations with a learned potential, and not DFT, 2 runs (133 atoms): 4 to 30 s each on one shared H100.", "anneals by molecular dynamics, and relaxations with a learned potential, and not DFT, 2 runs (131 to 133 atoms): 46 to 52 s each on one shared H100.", "search for poses with the learned potential PET-MAD-S 1.6.0 and D3 (133 atoms): 1,514 s on 16 vCPUs (Intel Xeon).", "search for poses with the learned potential PET-OMat-S 1.0.0 and D3 (133 atoms): 1,579 s on 16 vCPUs (AMD EPYC).", "r²SCAN+rVV10 relaxation in our DFT code, with the learned potential PET-MAD choosing the steps (120 atoms): 413 s on 16 vCPUs (AMD EPYC).", "r²SCAN+rVV10 single point in our DFT code, with a search for lower electronic states, 9 runs (120 to 133 atoms): 245 to 545 s each on 16 vCPUs (AMD EPYC, Intel Xeon).", "r²SCAN+rVV10 relaxation of a molecule in our DFT code, with the learned potential PET-MAD choosing the steps, 2 runs (2 to 13 atoms): 17 to 85 s each on 8 vCPUs (AMD EPYC).", "r²SCAN+rVV10 single point of a molecule in our DFT code, with a search for lower electronic states, 2 runs (2 to 13 atoms): 18 to 46 s each on 8 vCPUs (AMD EPYC).", "r²SCAN+rVV10 relaxation in our DFT code, with the learned potential PET-MAD, given Zn for Co, choosing the steps, 10 runs (120 to 133 atoms): 28 to 76 s each on one H200.", "search for the step's paths with the learned potential PET-MAD and D3(BJ) (133 atoms): 4,945 s on 16 vCPUs (AMD EPYC).", "first guesses at the step's saddles with the learned potential PET-MAD and D3(BJ) (133 atoms): 728 s on 16 vCPUs (AMD EPYC).", "searches for saddles and their ends with a learned potential, and not DFT, 3 runs (133 atoms): 41 to 269 s each on one shared H100.", "turning groups about their bonds, with no energies: 3 s on 4 vCPUs (AMD EPYC).", "checks of the proposed structures with the learned potential PET-MAD and D3(BJ) (133 atoms): 126 s on 8 vCPUs (Intel Xeon).", "r²SCAN+rVV10 search for saddles and their ends in our DFT code, with the learned potential PET-MAD, given Zn for Co, choosing the steps, 5 runs (133 atoms): 273 to 1,507 s each on one H200.", "rev-vdW-DF2 single point of a molecule in our DFT code, with a search for lower electronic states, 2 runs (2 to 13 atoms): 16 to 25 s each on 8 vCPUs (AMD EPYC, Intel Xeon).", "optB88-vdW single point of a molecule in our DFT code, with a search for lower electronic states, 2 runs (2 to 13 atoms): 16 to 25 s each on 8 vCPUs (AMD EPYC, Intel Xeon).", "HSE06-D3(BJ) single point of a molecule in our DFT code, with a search for lower electronic states (13 atoms): 9 s on one H200.", "HSE06-D3(BJ) single point of a molecule in our DFT code, with a search for lower electronic states (2 atoms): 16 s on 8 vCPUs (Intel Xeon).", "rev-vdW-DF2 single point in our DFT code, with a search for lower electronic states, 3 runs (120 to 133 atoms): 168 to 316 s each on 16 vCPUs (AMD EPYC, Intel Xeon).", "optB88-vdW single point in our DFT code, with a search for lower electronic states, 3 runs (120 to 133 atoms): 154 to 217 s each on 16 vCPUs (AMD EPYC).", "HSE06-D3(BJ) single point in our DFT code, with a search for lower electronic states, 2 runs (120 to 133 atoms): 44 to 57 s each on one H100.", "rev-vdW-DF2 single points on 4 structures in our DFT code, with a search for lower electronic states (133 atoms): 975 s on 16 vCPUs (AMD EPYC).", "optB88-vdW single points on 4 structures in our DFT code, with a search for lower electronic states (133 atoms): 1,874 s on 16 vCPUs (Intel Xeon).", "HSE06-D3(BJ) single points on 4 structures in our DFT code, with a search for lower electronic states (133 atoms): 5,371 s on 16 vCPUs (AMD EPYC).", "r²SCAN+rVV10 force constants by finite differences in our DFT code, 10 runs (120 to 133 atoms): 920 to 2,634 s each on 16 vCPUs (AMD EPYC, Intel Xeon).", "r²SCAN+rVV10 force constants by finite differences in our DFT code, 2 runs (2 to 13 atoms): 72 to 432 s each on 8 vCPUs (AMD EPYC, Intel Xeon).", "r²SCAN+rVV10 relaxation in our DFT code, with the learned potential PET-MAD, given Zn for Co, choosing the steps (133 atoms): 484 s on 16 vCPUs (AMD EPYC).", "HSE06-D3(BJ) single point in our DFT code, with a search for lower electronic states (133 atoms): 2,325 s on 16 vCPUs (Intel Xeon)."]}